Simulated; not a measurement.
{"formula": "BiGeTe3", "space_group": "P-31m", "property": "point defect", "of": {"defect": "Te vacancy"}, "method": {"name": "HSE06 supercell at one k-point, with the atoms held where r²SCAN+rVV10 left them after a search in PBEsol, and corrected for its size", "program": "VASP 6.6.1, with our DFT code for the band gap and the permittivities, and pydefect 0.10.1 for the correction", "known_error": "Seven anion vacancies' levels were 0.5 eV from measured ones on average."}, "notes": ["The remaining notes are on the crystal's structure and ground state.", "Without spin–orbit coupling, the gap in r²SCAN+rVV10 of a compound of Pb, Bi or Po can be far wider than the real one, as it is in PbTe and Bi₂Te₃.", "With spin–orbit coupling a gap in r²SCAN+rVV10 is usually too narrow, so it needn't be nearer the real one than the gap without."], "caution": "Some of these results are doubtful; see the notes after them.", "values": {"host_band_gap_eV": 0.75}, "structure": {"cell": {"a": 7.359, "c": 7.258}, "sites": [["Bi", "2c", "1/3", "2/3", 0], ["Ge", "2e", 0, 0, 0.1661], ["Te", "6k", 0.3349, 0, 0.277]], "relaxed_in": "r²SCAN+rVV10", "starting_structure": "a calculated one, made by putting other elements into a structure from the Materials Project or the Crystallography Open Database and relaxing it with the learned potential PET-OMat"}, "ground_state": {"method": "r²SCAN+rVV10", "program": "our DFT code", "energy_above_hull_meV_per_atom": 0, "magnetic_order": "none"}, "notes_on_the_results": {"notes": ["Charges from +2 to −2 were calculated, in a supercell of 50 atoms whose images lie 10.3 Å apart. There, at one mean-value k-point, away from Γ, VASP relaxed 14 defect structures with PBEsol, and then, with r²SCAN+rVV10, the best at each charge that the defect held. A relaxation stops, often at its first step in the second functional, once it is predicted to gain under 4 meV more in the first or 8 meV in the second, and that gain is counted. One that runs out of steps may have up to 50 meV left. The size correction (after Kumagai and Oba) uses a static permittivity of 11 to 36 by axis, from our DFT code's perturbation theory with r²SCAN. That functional gives this crystal a direct gap of only 0.54 eV, so the permittivity is a rough one, from a coarse k-mesh that avoids the points of high symmetry.", "VASP then ran HSE06 on two of the defect's structures and on the perfect cell, with the atoms held. Those are the states that were stable in r²SCAN or might become so, and the hybrid hasn't tested any other charge. The valence-band top is the perfect cell's highest level, moved by r²SCAN's step from its k-point to the true top, and the gap of 0.7 eV is HSE06's by our DFT code. Spin–orbit coupling is left out, and may narrow that gap by up to about 1 eV.", "As the Fermi level rises through the gap, the defect's charge seems to go from 0 to −2. (0/−2) isn't settled: at a charge of −1, its hole might trap itself in so polar a crystal, and no distortion that would trap it was calculated. Whatever that state's energy, the charges 0 and −2 cross 0.68 eV above the valence-band top and 0.07 eV below the conduction-band bottom. The charge of 0 may not be stable at all, since the state at a charge of −1 may lie lower. No positive state was found to be stable in the gap.", "Counting from the valence-band top, the study from r²SCAN+rVV10's energies, in the same gap, has (0/−2) unsettled at 0.61 eV.", "At a charge of 0, its nearest Ge (at first 2.59 Å away) moves about 0.55 Å inwards. At a charge of −2, its nearest Ge (at first 2.59 Å away) moves about 0.5 Å inwards, and two Bi have formed a bond of 3.35 Å."]}, "run_times": {"this_property": ["Our DFT code, r²SCAN single point, 2 runs (10 atoms): 6 s (36 k-points) and 9 s (5×5×5 k-mesh) on 4 vCPUs (AMD EPYC).", "Our DFT code, r²SCAN single point with band energies (10 atoms, 81 k-points, bands at 66 k-points): 9 s on 16 vCPUs (AMD EPYC).", "Our DFT code, r²SCAN single point with band energies, 2 runs (10 atoms, 81 k-points): 10 s (bands at 22 k-points) and 10 s (bands at 21 k-points) on 4 vCPUs (AMD EPYC).", "Our DFT code, HSE06 single point with band energies (10 atoms, 4×4×4 k-mesh, bands at 1 k-point): 49 s on 16 vCPUs (AMD EPYC).", "Our DFT code, r²SCAN single point with band energies (10 atoms, 4×4×4 k-mesh, bands at 4 k-points): 7 s on 4 vCPUs (Intel Xeon Platinum 8488C).", "Our DFT code, r²SCAN DFPT permittivity and Born charges with their ground state (10 atoms, 3×3×3 k-mesh): 6.8 min on 4 vCPUs (Intel Xeon 6975P-C).", "Our DFT code, r²SCAN DFPT Γ-point phonons with their ground state (10 atoms, 3×3×3 k-mesh): 20 min on 4 vCPUs (AMD EPYC 9R45).", "pydefect, finite-size charge corrections, 14 runs: 2 to 3 s each on 4 vCPUs, summing to 38 s.", "Its runs, timed or not, include those on the perfect crystal, and the semilocal search for the defect's structures."]}}